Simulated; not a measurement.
{"formula": "Ti5Si3", "space_group": "P6_3/mcm", "property": "dilute substitutional solute", "of": {"solute": "Zn"}, "method": {"name": "r²SCAN supercell, relaxed in a fixed cell and corrected for its strain", "program": "dft", "known_error": "In pure non-magnetic metals, plain r²SCAN missed 22 measured heats of solution by 0.13 eV on average and up to 0.5, 32 changes of volume by 0.6 Å³ and up to 3.8, with transition metals' the worst, and 18 bindings with a vacancy by 0.07 eV and up to 0.2, and all three heats at saturation were 0.3 to 0.7 eV too high; no compound was checked."}, "notes": ["One atom of Zn took the place of one of Si or Ti in a supercell of 96 atoms that repeats every 10.2 Å, and the atoms were relaxed in the fixed cell. Each of three unlike sites was calculated.", "No site between the atoms was calculated. Each relaxation kept its starting symmetry, so a lower form with less would have been missed. Zero-point motion and the entropy of vibrations are left out.", "An element's sites are numbered in the order in which the structure lists them."], "structure": {"cell": {"a": 7.445, "c": 5.112}, "sites": [["Ti", "4d", "1/3", "2/3", 0], ["Ti", "6g", 0.2506, 0, 0.25], ["Si", "6g", 0.6081, 0, 0.25]], "relaxed_in": "r²SCAN", "starting_structure": "a measured one from the Crystallography Open Database"}, "values": {"replaces": "Si", "heat_of_solution_from_its_element_eV": -0.3, "chemical_potential_of_the_replaced_atom_for_that_heat_from_its_element_eV": -2.13, "heat_of_solution_at_saturation_eV": null, "change_of_volume_Å3_per_solute_atom": 2.2}, "ground_state": {"method": "r²SCAN", "program": "dft", "energy_above_hull_meV_per_atom": 0, "magnetic_order": "none"}, "notes_on_the_results": {"notes": ["With the Zn on Ti1, a check fails. It changes the moments of atoms over 5.0 Å away by up to 0.4 μB, so the supercell has left the crystal's magnetic state. So any figure below for the heat at saturation is only as calculated, and doesn't count as a value.", "Its heat of solution on Si is −0.30 eV, counted from hcp Zn (space group P6_3/mmc), so dissolving it gives off heat. That is for the growth of the host that favours the solute most, with a chemical potential, counted from the element at 0 K, of −2.13 eV for Si, in equilibrium with solid Ti₂Si (structure by analogy). It would be 1.12 eV on Ti1 and 1.15 eV on Ti2, in the growth that favours each. At saturation the heat on Si is 0.23 eV, with chemical potentials, counted from the elements at 0 K, of −0.51 eV for Zn and −2.11 eV for Si, in equilibrium with solid Ti₂Zn from the Materials Project and solid TiZn (structure by analogy). The higher that is, the less dissolves.", "Relaxing moves the nearest atoms: 9 Ti by 0.03 Å outwards on average; 2 Si by 0.02 Å inwards on average. By the cell's stress and the host's bulk modulus, each atom of Zn would swell the crystal by 2.2 Å³, or 14% of a mean atom's volume. The Zn has next to no moment."]}, "run_times": {"this_property": ["Choice of a supercell: 2 s on 16 vCPUs (Intel Xeon).", "r²SCAN single point, 8 runs: from 11 s (16 atoms, 900 k-points) to 8.0 min (96 atoms, 150 k-points, spin-polarised) on 16 vCPUs (AMD EPYC), summing to 25 min.", "r²SCAN single point (96 atoms, 150 k-points, spin-polarised): 7.5 min on 32 vCPUs (AMD EPYC).", "r²SCAN relaxation in a fixed cell, 8 runs (96 atoms, 3×3×3 k-mesh): from 90 s (5 steps) to 6.2 min (spin-polarised, 4 steps) on 16 vCPUs (AMD EPYC), summing to 22 min.", "Together these used 17 vCPU-hours.", "Its runs, timed or not, include those on the perfect crystal, but not any shared ones behind its elements' energies and its competing phases."]}}